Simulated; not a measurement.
{"formula": "Rb3Tl2Br5", "space_group": "C2/m", "property": "electric field gradients and quadrupole couplings", "method": {"name": "r²SCAN+rVV10", "program": "dft", "known_error": "In our tests on 74 crystals, 83 quadrupole couplings of various elements lay typically 10% from the measured ones, and within 25% four times in five, though small ones can be far off."}, "notes": ["The gradients are for atoms at rest. Vzz is the tensor's principal value of largest size. A coupling is the size of eQVzz/h, for the isotope's tabulated quadrupole moment Q (Stone, IAEA, INDC(NDS)-0833, 2021). A site's number counts its element's sites in the structure's order.", "Spin–orbit coupling is left out, which can move the gradients at and beside Tl. In our tests it moved some heavy elements' by next to nothing, and Bi's in Bi₂Se₃ by over half.", "We haven't compared a gradient at Tl with measurement, so the known error doesn't cover it.", "The remaining notes are on the crystal's structure and ground state.", "Without spin–orbit coupling, the gap in r²SCAN+rVV10 of a halide of Tl or Pb is typically about 10% too narrow.", "With spin–orbit coupling a gap in r²SCAN+rVV10 is usually too narrow, so it needn't be nearer the real one than the gap without."], "caution": "Some of these results are doubtful; see the notes after them.", "structure": {"cell": {"a": 15.809, "b": 4.779, "c": 11.651, "beta": 119.36}, "sites": [["Rb", "2a", 0, 0, 0], ["Rb", "4i", 0.2015, 0, 0.7955], ["Tl", "4i", 0.4014, 0, 0.5978], ["Br", "2c", 0, 0, 0.5], ["Br", "4i", 0.1973, 0, 0.3074], ["Br", "4i", 0.4009, 0, 0.1044]], "relaxed_in": "r²SCAN+rVV10", "starting_structure": "a calculated one from the Alexandria database"}, "values": {"sites": {"Rb1": {"Vzz_1e21_V_per_m2": 0.74, "asymmetry": 0.9, "isotope": "87Rb", "quadrupole_coupling_size_MHz": 2.4, "highest_NQR_line_MHz": 1.35}, "Rb2": {"Vzz_1e21_V_per_m2": 0.25, "asymmetry": 0.28, "isotope": "87Rb", "quadrupole_coupling_size_MHz": 0.816, "highest_NQR_line_MHz": 0.413}, "Tl": {"Vzz_1e21_V_per_m2": 0.93, "asymmetry": 0.49}, "Br1": {"Vzz_1e21_V_per_m2": -5.61, "asymmetry": 0.16, "Vzz_axis": "towards a neighbouring Rb", "isotope": "79Br", "quadrupole_coupling_size_MHz": 41.9, "highest_NQR_line_MHz": 21.0}, "Br2": {"Vzz_1e21_V_per_m2": -0.23, "asymmetry": 0.7, "Vzz_axis": "along its bonds to Rb and Tl", "isotope": "79Br", "quadrupole_coupling_size_MHz": 1.71, "highest_NQR_line_MHz": 0.925}, "Br3": {"Vzz_1e21_V_per_m2": 3.06, "asymmetry": 0.16, "Vzz_axis": "along its bonds to Rb and Tl", "isotope": "79Br", "quadrupole_coupling_size_MHz": 22.8, "highest_NQR_line_MHz": 11.5}}}, "ground_state": {"method": "r²SCAN+rVV10", "program": "dft", "energy_above_hull_meV_per_atom": 18, "magnetic_order": "none"}, "notes_on_the_results": {"notes": ["By Löwdin's projections, Br1's p orbital along the axis of Vzz holds 1.91 electrons, and the two across it 1.80 each on average; Br2's p orbital along the axis of Vzz holds 1.86 electrons, and the two across it 1.86 each on average; Br3's p orbital along the axis of Vzz holds 1.87 electrons, and the two across it 1.93 each on average. These counts move charge from anions to cations, so they compare only between sites with like neighbours, and to about 0.03 electron. In our tests an imbalance of under 0.2 electron followed the gradient poorly.", "Where the asymmetry is near 1, Vzz's sign and axis say little."]}, "run_times": {"this_property": ["r²SCAN+rVV10 single point with electric field gradients (10 atoms, 108 k-points): 6 s on 16 vCPUs (AMD EPYC).", "r²SCAN+rVV10 single point (10 atoms, 108 k-points): 17 s on 16 vCPUs (Intel Xeon).", "Together these used 6.1 vCPU-minutes."]}}